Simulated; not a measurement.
{"formula": "Sr2ZnAsP", "space_group": "Cmc2_1", "property": "surface energy and band edges", "of": {"face": "(1 0 0)", "termination": "Sr2ZnAsP, with Sr2ZnAsP at 2.12 Å beneath it as cut"}, "method": {"name": "r²SCAN+rVV10 on a slab, with HSE06 for the band edges that are marked so", "program": "dft", "known_error": "In our tests on ten faces, ionisation energies were on average 0.4 eV off in HSE06 and 0.8 in r²SCAN, and up to 1.1 and 1.7 too low (MgO), and seven faces' affinities 0.3 and 0.4 eV off on average, and up to 0.9 and 1.2; the surface energy is untested."}, "notes": ["The band edges are the crystal's own, and leave out the face's states in the gap.", "The cut breaks 9.8 Sr–As (3.07 to 3.19 Å), 3.3 Sr–P (3.06 Å) and 3.3 Zn–P (2.47 Å) bonds per nm², besides 3.3 Sr–Zn (3.18 Å) contacts, for the two new faces together.", "The slab is bare and stoichiometric. A learned potential (PET-OMat) chose its cut and starting positions, from which r²SCAN+rVV10 relaxed it, with its middle held. A reconstruction may have been missed."], "caution": "The crystal's structure or ground state is in some doubt; see the notes after the results.", "structure": {"cell": {"a": 4.242, "b": 16.143, "c": 7.559}, "sites": [["Sr", "4a", 0, 0.0352, 0], ["Sr", "4a", 0, 0.2102, 0.3392], ["Zn", "4a", 0, 0.4053, 0.1476], ["As", "4a", 0, 0.4357, 0.7963], ["P", "4a", 0, 0.1642, 0.723]], "relaxed_in": "r²SCAN+rVV10", "starting_structure": "a calculated one from the Open Quantum Materials Database", "slab": {"atoms": 80, "thickness_A": 17.0, "surface_cell": {"a": 7.56, "b": 16.14, "gamma": 90.0}}}, "values": {"surface_energy_J_per_m2": 1.08, "ionisation_energy_eV": 3.59, "electron_affinity_eV": 2.69, "ionisation_energy_hse06_eV": 3.74, "electron_affinity_hse06_eV": 2.49, "gap_at_face_eV": 0.81, "empty_surface_states_below_conduction_bottom_eV": 0.1, "tensile_surface_stress_averaged_over_directions_N_per_m": 0.0, "outer_atoms_move_out_from_slab_middle_A": {"Sr": -0.1, "P": -0.01, "Zn": -0.1, "As": 0.08}}, "ground_state": {"method": "r²SCAN+rVV10", "program": "dft", "energy_above_hull_meV_per_atom": 0, "magnetic_order": "none"}, "notes_on_the_results": {"notes": ["The remaining notes are on the crystal's structure and ground state.", "At its size, the gap in r²SCAN+rVV10 is typically 20 to 40% too narrow, by our tests, and can be under half the real one."]}, "run_times": {"this_property": ["The learned potential PET-OMat, first guess at the structure, which DFT may not use (10 atoms): 11 s on 4 vCPUs (AMD EPYC).", "The learned potential PET-OMat, screening and relaxations of candidate slabs, 3 runs (at most 128 atoms): from 34 s (1 face) to 7.5 min (14 faces) on 16 vCPUs (AMD EPYC), summing to 8.8 min.", "r²SCAN+rVV10 relaxation in a fixed cell, 6 runs (cell with vacuum): from 24 s (20 atoms, 18 k-points, 5 steps) to 1.7 min (80 atoms, 6 k-points, 6 steps) on 16 vCPUs (AMD EPYC), summing to 5.3 min.", "r²SCAN+rVV10 single point, 9 runs: from 12 s (10 atoms, 128 k-points) to 72 s (80 atoms, 8 k-points, cell with vacuum) on 16 vCPUs (AMD EPYC), summing to 4.9 min.", "r²SCAN+rVV10 single point, 3 runs: from 22 s (20 atoms, 12 k-points, cell with vacuum) to 32 s (10 atoms, 140 k-points) on 4 vCPUs (AMD EPYC), summing to 83 s.", "r²SCAN+rVV10 single point with band energies, 3 runs (cell with vacuum): from 58 s (30 atoms, 28 k-points, bands at 26 k-points) to 3.1 min (80 atoms, 8 k-points, bands at 14 k-points) on 16 vCPUs (AMD EPYC), summing to 6.5 min.", "r²SCAN+rVV10 single point with band energies (10 atoms, 80 k-points, bands at 1 k-point): 13 s on 4 vCPUs (AMD EPYC).", "HSE06 single point (10 atoms, 80 k-points): 27 s on 16 vCPUs (AMD EPYC).", "HSE06 single point, 3 runs (cell with vacuum): from 46 s (20 atoms, 12 k-points) to 2.4 min (40 atoms, 6 k-points) on 16 vCPUs (AMD EPYC), summing to 5.0 min.", "Together these used 8.3 vCPU-hours.", "These runs were for 3 cuts of its faces together."]}}